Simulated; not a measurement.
{"formula": "Ni2Te3O8", "space_group": "C2/c", "property": "Bader charges", "method": {"name": "r²SCAN+U (U = 2.4 eV on Ni), with Bader's analysis of the density", "program": "our DFT code", "known_error": "In our tests on over 100 crystals, our DFT code's and VASP's mean charges of an element differed by 0.01 e in the median, and by about 0.3 e at most, in perchlorates, where our DFT code's match a calculation with all the electrons."}, "notes": ["A Bader charge is not an oxidation state: in a salt it's usually smaller, and in an alloy it also counts how the atoms share the space.", "Our own script averages the atoms' charges, and gives any maximum of the density on a bond between two like atoms of a non-metal or metalloid to those atoms.", "The values leave out spin–orbit coupling.", "The remaining notes are on the crystal's structure and ground state.", "In our tests on oxides of divalent Mn or Ni, the gap in r²SCAN with a U was mostly too narrow, by up to 1.8 eV.", "r²SCAN+U can choose the wrong magnetic order, or give one to a crystal that really has none."], "structure": {"cell": {"a": 12.466, "b": 5.219, "c": 11.499, "beta": 98.56}, "sites": [["Ni", "8f", 0.2351, 0.1796, 0.3559], ["Te", "4e", 0, 0.8221, 0.25], ["Te", "8f", 0.1353, 0.1835, 0.0572], ["O", "8f", 0.0815, 0.0515, 0.3539], ["O", "8f", 0.113, 0.1468, 0.6322], ["O", "8f", 0.2014, 0.3447, 0.1966], ["O", "8f", 0.2343, 0.4911, 0.974]], "relaxed_in": "r²SCAN+U (U = 2.4 eV on Ni)", "starting_structure": "a calculated one from the Materials Project"}, "values": {"mean_charges_e": {"Ni": 1.38, "Te": 2.36, "O": -1.23}, "mean_basin_volumes_Å3": {"Ni": 9.2, "Te": 19.3, "O": 13.6}}, "ground_state": {"method": "r²SCAN+U", "program": "our DFT code", "energy_above_hull_meV_per_atom": 0, "magnetic_order": "antiferromagnetic"}, "run_times": {"this_property": ["Our DFT code, r²SCAN+U single point with Bader charges (52 atoms, 60 k-points, spin-polarised): 82 s on 16 vCPUs (AMD EPYC)."]}}